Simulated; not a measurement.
{"formula": "KSb", "space_group": "P2_1/c", "property": "relaxed structure and ground state", "method": {"name": "r²SCANh", "program": "dft", "in_general": "The crystal is relaxed with density functional theory in a plane-wave PAW code, using r²SCANh, a hybrid of r²SCAN with a tenth of exact exchange, with spin. DFT starts from a learned potential's guess (PET-MAD or PET-OMat) where that lies near the starting structure, and from the starting structure too where the guess goes far. A few collinear magnetic orders are tried wherever a moment survives, and the relaxation keeps the starting symmetry unless such an order lowers it. All this is at 0 K, for perfectly ordered crystals, without zero-point energy, spin–orbit coupling, a Hubbard U or long-range dispersion forces. Here r²SCAN relaxes each crystal first and searches its magnetic orders. r²SCANh then relaxes it again on a coarser k-mesh, and its energy is corrected to the usual mesh by the change that r²SCAN shows between the two. That leaves an error of about 2 meV per atom in an insulator, and up to 20 in a metal. Where both functionals give a crystal no moments and a gap of over 0.15 eV, and r²SCAN shows that the coarser mesh displaces its structure, that is corrected in the same way."}, "values": {"volume_Å3_per_atom": 38.39, "density_g_per_cm3": 3.48, "formation_energy_eV_per_atom": -0.595, "band_gap_eV": 1.35, "least_direct_gap_eV": 1.37, "magnetic_order": "none"}, "structure": {"cell": {"a": 7.233, "b": 6.964, "c": 13.472, "beta": 115.17}, "sites": [["K", "4e", 0.2197, 0.1008, 0.331], ["K", "4e", 0.2417, 0.6667, 0.5328], ["Sb", "4e", 0.3215, 0.1666, 0.6238], ["Sb", "4e", 0.3222, 0.6003, 0.2861]], "relaxed_in": "r²SCANh", "starting_structure": "a measured one from the Crystallography Open Database", "before_relaxation": {"space_group": "P2_1/c", "cell": {"a": 7.156, "b": 6.917, "c": 13.355, "beta": 115.17}, "sites": [["K", "4e", 0.2189, 0.101, 0.3318], ["K", "4e", 0.2395, 0.6668, 0.5317], ["Sb", "4e", 0.3191, 0.1662, 0.6231], ["Sb", "4e", 0.3222, 0.6009, 0.2865]]}}, "measured": ["Measured at an unlisted temperature: a = 7.156 Å, b = 6.917 Å, c = 13.355 Å and β = 115.17° (Zeitschrift für Kristallographie 155, 307, 1981; COD 8103558). The relaxed volume is 2.6% larger. In the measured cell, the relaxed fractional coordinates put every atom within 0.02 Å of its measured place."], "notes_on_the_results": {"notes": ["Relaxed KSb: space group P2_1/c, 16 atoms in the primitive cell, 38.39 Å³ per atom, 3.48 g/cm³", "Neighbours: K1 has 6 Sb at 3.55 to 3.72 Å and 2 K at 3.88 and 4.02 Å [1 more Sb at 4.23 Å]. K2 has 6 Sb at 3.58 to 3.88 Å and 3 K (1 at 3.88, 1 at 3.97 and 1 at 4.02 Å) [1 more Sb at 4.35 Å]. Sb1 has 2 Sb at 2.84 and 2.87 Å (110° apart) and 6 K at 3.56 to 3.88 Å [1 more K at 4.35 Å]. Sb2 has 2 Sb at 2.84 and 2.87 Å (114° apart) and 6 K at 3.55 to 3.67 Å [1 more K at 4.23 Å].", "Formation energy: −0.595 eV per atom, from bcc K (space group Im-3m) and rhombohedral Sb (space group R-3m).", "Magnetism: no moments.", "r²SCAN had relaxed the crystal to 38.58 Å³ per atom.", "Band gap (r²SCANh): 1.35 eV, indirect, from a point near k = (0.09, 0, 0.21) to a point near k = (0.25, 0, −0.01). At their nearest, the two edges' k-points lie 0.15 Å⁻¹ apart. The least direct gap is 1.37 eV, at a point near k = (0.23, 0, −0.01). On this structure r²SCAN's gap is 0.95 eV, and its least direct gap is 0.96 eV. Here k is in the reciprocal axes of the conventional cell."]}, "run_times": {"this_calculation": ["r²SCAN single point, 2 runs (16 atoms, 18 k-points): 19 s and 45 s (spin-polarised) on 4 vCPUs (Intel Xeon).", "r²SCAN single point (16 atoms, 96 k-points): 9 s on 16 vCPUs (AMD EPYC).", "r²SCAN relaxation, 2 runs (16 atoms): 8 s (60 k-points, 2 steps) and 9 s (18 k-points, 8 steps) on 16 vCPUs (AMD EPYC).", "r²SCANh relaxation (16 atoms, 18 k-points, 5 steps): 64 s on 32 vCPUs (AMD EPYC).", "r²SCAN single point with band energies, 3 runs (16 atoms, 18 k-points): from 7 s (bands at 30 k-points) to 18 s (bands at 40 k-points) on 16 vCPUs, summing to 36 s.", "r²SCANh single point with band energies (16 atoms, 24 k-points, bands at 3 k-points): 31 s on 32 vCPUs (AMD EPYC).", "Together these used 71 vCPU-minutes."]}}